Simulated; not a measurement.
{"formula": "Fe3At8", "space_group": "C2/m", "property": "Bader charges", "method": {"name": "r²SCAN+rVV10, with Bader's analysis of the density", "program": "our DFT code", "known_error": "In our tests on over 100 crystals, our DFT code's and VASP's mean charges of an element differed by 0.01 e in the median, and by about 0.3 e at most, in perchlorates, where our DFT code's match a calculation with all the electrons."}, "notes": ["A Bader charge is not an oxidation state: in a salt it's usually smaller, and in an alloy it also counts how the atoms share the space.", "Our own script averages the atoms' charges, and gives any maximum of the density on a bond between two like atoms of a non-metal or metalloid to those atoms.", "The values leave out spin–orbit coupling.", "The remaining notes are on the crystal's structure and ground state.", "Nearly all the compounds of At from which the hull is built are copies of like elements' compounds, so a missing competing phase is likelier than usual.", "The ground state's band edges weren't searched for again with spin–orbit coupling, so its gap with that may be too wide. The ground state's two gaps alone don't show whether spin–orbit coupling has inverted the bands.", "Without a U, the gap in r²SCAN+rVV10 of a compound with moments on an open d shell can be several times too narrow.", "With spin–orbit coupling a gap in r²SCAN+rVV10 is usually too narrow, unless the bands are inverted, so it needn't be nearer the real one than the gap without.", "r²SCAN+rVV10 can choose the wrong magnetic order, or give one to a crystal that really has none."], "structure": {"cell": {"a": 14.423, "b": 8.74, "c": 6.86, "beta": 90.92}, "sites": [["Fe", "2a", 0, 0, 0], ["Fe", "4i", 0.1679, 0, 0.6257], ["At", "4i", 0.1697, 0, 0.2389], ["At", "4i", 0.3408, 0, 0.7333], ["At", "8j", 0.0797, 0.2418, 0.7647]], "relaxed_in": "r²SCAN+rVV10", "starting_structure": "a guess, made by putting other elements into another crystal's structure, with its cell estimated from like compounds, by learned potentials and a fit to DFT's volumes"}, "values": {"mean_charges_e": {"Fe": 0.89, "At": -0.34}, "mean_basin_volumes_Å3": {"Fe": 14.8, "At": 48.5}}, "ground_state": {"method": "r²SCAN+rVV10", "program": "our DFT code", "energy_above_hull_meV_per_atom": 12, "magnetic_order": "antiferromagnetic"}, "notes_on_the_results": {"notes": ["The remaining notes are on the crystal's structure and ground state.", "r²SCAN puts the magnetic metals Cr, Fe and Co too low in energy beside many of their compounds, so one that has been made can seem unstable, most of all where that element is among its competing phases. Spin–orbit coupling, left out unless a result names it, is strong in At. In our r²SCAN tests it raised four astatides' formation energies by 0.2 eV per At atom, lowered KAtF₄'s by as much, and narrowed the astatides' gaps by up to 0.9 eV."]}, "run_times": {"this_property": ["Our DFT code, r²SCAN+rVV10 single point with Bader charges (22 atoms, 45 k-points, spin-polarised): 1.7 min on 16 vCPUs (Intel Xeon)."]}}